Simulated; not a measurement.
{"series": "Ions by the loss of NCO from GaMeₙ(NCO), in the gas", "what_changes": "the number of Me ligands, n", "about": "These values are gathered from the members' own records, and the series may have further members that aren't given here. A pair of members is compared in the methods that have both. The methods disagree on it if two put it in opposite orders, each by more than any stated margin, and it's otherwise too close to tell if one is within that margin. Signs are counted likewise. A percentage is null where the mean size is within the margin. Agreement between methods doesn't show that they're right.", "quantities": [{"quantity": "the threshold at 0 K of dissociative attachment, with the electron on what is lost, in eV", "methods_and_checks": ["A threshold is the least energy that an electron has to bring for the parts at rest, with no barrier or resonance calculated, and a negative one means that the step gives out energy. Single points in PySCF, in a triple-zeta basis with diffuse functions (quadruple zeta for CCSD(T)), on ωB97X-D3(BJ) structures, with a shared spin–orbit shift and, unless the value is vertical, zero-point energy. A member may never have been made. Each ion has the lowest form that any start reached. Other isomers weren't searched for, and may lie lower. Thresholds of attachment aren't checked against measurements."], "members": [{"member": "e⁻ + Ga(NCO) → Ga + NCO⁻", "ωB97M-V": 1.11, "PBE0-D3(BJ)": 1.18, "r²SCAN-D4": 1.22, "B2GP-PLYP-D3(BJ)": 1.18, "CCSD(T)": 1.07}, {"member": "e⁻ + GaMe(NCO) → GaMe + NCO⁻", "ωB97M-V": -0.68, "PBE0-D3(BJ)": -0.45, "r²SCAN-D4": -0.33, "B2GP-PLYP-D3(BJ)": -0.56, "CCSD(T)": -0.71}, {"member": "e⁻ + GaMe2(NCO) → GaMe2 + NCO⁻", "ωB97M-V": 1.18, "PBE0-D3(BJ)": 1.21, "r²SCAN-D4": 1.2, "B2GP-PLYP-D3(BJ)": 1.24, "CCSD(T)": 1.2}], "agreement": {"margin": 0.05, "all methods": {"on_each_member's_sign": {"agree": 3, "disagree": 0}, "on_each_pair's_order": {"agree": 2, "disagree": 0, "too_close_to_tell": 1}}, "PBE0-D3(BJ) against ωB97M-V": {"on_each_member's_sign": {"agree": 3, "disagree": 0}, "on_each_pair's_order": {"agree": 2, "disagree": 0, "too_close_to_tell": 1}, "mean_difference": 0.11, "mean_absolute_difference_as_percent_of_the_mean_size": 11.1, "mean_absolute_difference_in_changes_between_members_as_percent_of_their_mean_size": 10.8}, "r²SCAN-D4 against ωB97M-V": {"on_each_member's_sign": {"agree": 3, "disagree": 0}, "on_each_pair's_order": {"agree": 2, "disagree": 0, "too_close_to_tell": 1}, "mean_difference": 0.16, "mean_absolute_difference_as_percent_of_the_mean_size": 16.2, "mean_absolute_difference_in_changes_between_members_as_percent_of_their_mean_size": 17.7}, "B2GP-PLYP-D3(BJ) against ωB97M-V": {"on_each_member's_sign": {"agree": 3, "disagree": 0}, "on_each_pair's_order": {"agree": 3, "disagree": 0}, "mean_difference": 0.0833, "mean_absolute_difference_as_percent_of_the_mean_size": 8.4, "mean_absolute_difference_in_changes_between_members_as_percent_of_their_mean_size": 3.2}, "CCSD(T) against ωB97M-V": {"on_each_member's_sign": {"agree": 3, "disagree": 0}, "on_each_pair's_order": {"agree": 3, "disagree": 0}, "mean_difference": -0.0167, "mean_absolute_difference_as_percent_of_the_mean_size": 3.0, "mean_absolute_difference_in_changes_between_members_as_percent_of_their_mean_size": 3.2}}}, {"quantity": "the threshold at 0 K of dissociative ionisation, in eV", "methods_and_checks": ["A threshold is the least energy that an electron has to bring for the parts at rest, with no barrier or resonance calculated, and a negative one means that the step gives out energy. Single points in PySCF, in a triple-zeta basis with diffuse functions (quadruple zeta for CCSD(T)), on ωB97X-D3(BJ) structures, with a shared spin–orbit shift and, unless the value is vertical, zero-point energy. A member may never have been made. Each ion has the lowest form that any start reached. Other isomers weren't searched for, and may lie lower. The check that follows covers only the members that are marked as within it. On 16 measured thresholds of dissociative ionisation (of halomethanes, three hydrides and three carbonyls), ωB97M-V is off by a mean of 0.25 eV (2.1%), which passes the limit of 3% that was set beforehand, as do its trends."], "members": [{"member": "e⁻ + Ga(NCO) → Ga⁺ + NCO + 2 e⁻", "ωB97M-V": 10.51, "PBE0-D3(BJ)": 10.63, "r²SCAN-D4": 10.74, "B2GP-PLYP-D3(BJ)": 10.72, "CCSD(T)": 10.62}, {"member": "e⁻ + GaMe(NCO) → GaMe⁺ + NCO + 2 e⁻", "ωB97M-V": 10.62, "PBE0-D3(BJ)": 10.68, "r²SCAN-D4": 10.74, "B2GP-PLYP-D3(BJ)": 10.8, "CCSD(T)": 10.76}, {"member": "e⁻ + GaMe2(NCO) → GaMe2⁺ + NCO + 2 e⁻", "ωB97M-V": 10.55, "PBE0-D3(BJ)": 10.53, "r²SCAN-D4": 10.55, "B2GP-PLYP-D3(BJ)": 10.71, "CCSD(T)": 10.74}], "agreement": {"margin": 0.05, "all methods": {"on_each_member's_sign": {"agree": 3, "disagree": 0}, "on_each_pair's_order": {"agree": 0, "disagree": 1, "too_close_to_tell": 2}}, "PBE0-D3(BJ) against ωB97M-V": {"on_each_member's_sign": {"agree": 3, "disagree": 0}, "on_each_pair's_order": {"agree": 1, "disagree": 0, "too_close_to_tell": 2}, "mean_difference": 0.0533, "mean_absolute_difference_as_percent_of_the_mean_size": 0.6, "mean_absolute_difference_in_changes_between_members_as_percent_of_their_mean_size": 127.3}, "r²SCAN-D4 against ωB97M-V": {"on_each_member's_sign": {"agree": 3, "disagree": 0}, "on_each_pair's_order": {"agree": 1, "disagree": 0, "too_close_to_tell": 2}, "mean_difference": 0.117, "mean_absolute_difference_as_percent_of_the_mean_size": 1.1, "mean_absolute_difference_in_changes_between_members_as_percent_of_their_mean_size": 209.1}, "B2GP-PLYP-D3(BJ) against ωB97M-V": {"on_each_member's_sign": {"agree": 3, "disagree": 0}, "on_each_pair's_order": {"agree": 2, "disagree": 0, "too_close_to_tell": 1}, "mean_difference": 0.183, "mean_absolute_difference_as_percent_of_the_mean_size": 1.7, "mean_absolute_difference_in_changes_between_members_as_percent_of_their_mean_size": 45.5}, "CCSD(T) against ωB97M-V": {"on_each_member's_sign": {"agree": 3, "disagree": 0}, "on_each_pair's_order": {"agree": 1, "disagree": 0, "too_close_to_tell": 2}, "mean_difference": 0.147, "mean_absolute_difference_as_percent_of_the_mean_size": 1.4, "mean_absolute_difference_in_changes_between_members_as_percent_of_their_mean_size": 72.7}}}, {"quantity": "the threshold at 0 K of dissociative attachment, with the electron on what remains, in eV", "methods_and_checks": ["A threshold is the least energy that an electron has to bring for the parts at rest, with no barrier or resonance calculated, and a negative one means that the step gives out energy. Single points in PySCF, in a triple-zeta basis with diffuse functions (quadruple zeta for CCSD(T)), on ωB97X-D3(BJ) structures, with a shared spin–orbit shift and, unless the value is vertical, zero-point energy. A member may never have been made. Each ion has the lowest form that any start reached. Other isomers weren't searched for, and may lie lower. Thresholds of attachment aren't checked against measurements."], "members": [{"member": "e⁻ + Ga(NCO) → Ga⁻ + NCO", "note": "One determinant may give only part of the spin–orbit lowering of the free Ga⁻, so thresholds that produce it may be too high.", "ωB97M-V": 4.42, "PBE0-D3(BJ)": 4.26, "r²SCAN-D4": 4.15, "B2GP-PLYP-D3(BJ)": 4.6, "CCSD(T)": 4.4}, {"member": "e⁻ + GaMe2(NCO) → GaMe2⁻ + NCO", "ωB97M-V": 3.69, "PBE0-D3(BJ)": 3.74, "r²SCAN-D4": 3.66, "B2GP-PLYP-D3(BJ)": 3.9, "CCSD(T)": 3.73}], "agreement": {"margin": 0.05, "all methods": {"on_each_member's_sign": {"agree": 2, "disagree": 0}, "on_each_pair's_order": {"agree": 1, "disagree": 0}}, "PBE0-D3(BJ) against ωB97M-V": {"on_each_member's_sign": {"agree": 2, "disagree": 0}, "on_each_pair's_order": {"agree": 1, "disagree": 0}, "mean_difference": -0.055, "mean_absolute_difference_as_percent_of_the_mean_size": 2.6, "mean_absolute_difference_in_changes_between_members_as_percent_of_their_mean_size": 28.8}, "r²SCAN-D4 against ωB97M-V": {"on_each_member's_sign": {"agree": 2, "disagree": 0}, "on_each_pair's_order": {"agree": 1, "disagree": 0}, "mean_difference": -0.15, "mean_absolute_difference_as_percent_of_the_mean_size": 3.7, "mean_absolute_difference_in_changes_between_members_as_percent_of_their_mean_size": 32.9}, "B2GP-PLYP-D3(BJ) against ωB97M-V": {"on_each_member's_sign": {"agree": 2, "disagree": 0}, "on_each_pair's_order": {"agree": 1, "disagree": 0}, "mean_difference": 0.195, "mean_absolute_difference_as_percent_of_the_mean_size": 4.8, "mean_absolute_difference_in_changes_between_members_as_percent_of_their_mean_size": 4.1}, "CCSD(T) against ωB97M-V": {"on_each_member's_sign": {"agree": 2, "disagree": 0}, "on_each_pair's_order": {"agree": 1, "disagree": 0}, "mean_difference": 0.01, "mean_absolute_difference_as_percent_of_the_mean_size": 0.7, "mean_absolute_difference_in_changes_between_members_as_percent_of_their_mean_size": 8.2}}}]}